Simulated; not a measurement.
{"formula": "Cs2RhCl2F4", "space_group": "I4/mmm", "property": "refractive index and optical absorption", "method": {"name": "r²SCAN by independent particles, moved to HSE06's gap, without excitons, local fields, phonons or spin–orbit coupling", "program": "dft", "known_error": "We have no test on magnets, and in our tests on 54 other crystals with direct gaps over 1.2 eV, it missed the refractive index measured below the gap by 3% on average."}, "notes": ["The onsets share the error of HSE06's gap. In our one test on a magnet of a 4d or 5d metal HSE06's gap was about 2 eV wider than the measured one, and in 44 magnetic insulators of 3d metals it missed by 0.7 eV on average.", "Coordinates of k are in the reciprocal axes of the conventional cell.", "The remaining notes are on the crystal's structure and ground state.", "r²SCAN can choose the wrong magnetic order, or give one to a crystal that really has none."], "caution": "Some of these results are doubtful; see the notes after them.", "values": {"refractive_index_at_long_wavelengths": 1.71, "electronic_permittivity": 2.93, "refractive_index_at_589_nm": 1.76, "refractive_index_at_589_nm_by_polarisation": {"across c": 1.7, "along c": 1.88}, "birefringence_at_long_wavelengths": 0.154, "birefringence_at_589_nm": 0.178, "abbe_number": null, "onset_of_direct_absorption_at_1_per_μm_eV": 4.6, "onset_above_band_gap_eV": 2.59, "onset_of_direct_absorption_at_10_per_μm_eV": 5.02, "direct_absorption_at_589_nm_per_μm": 0.17, "efficiency_of_an_ideal_solar_cell_0.5_μm_thick_by_direct_absorption_percent": 2.8}, "structure": {"cell": {"a": 7.018, "c": 8.477}, "sites": [["Cs", "4d", 0, 0.5, 0.25], ["Rh", "2a", 0, 0, 0], ["Cl", "4e", 0, 0, 0.276], ["F", "8h", 0.1927, 0.1927, 0]], "relaxed_in": "r²SCAN", "starting_structure": "a calculated one from the Alexandria database"}, "ground_state": {"method": "r²SCAN", "program": "dft", "energy_above_hull_meV_per_atom": 7, "magnetic_order": "ferromagnetic", "kind_of_order_is_decided_in_this_method": false}, "notes_on_the_results": {"notes": ["Every transition is moved up by 1.53 eV, which makes the least direct gap 2.02 eV, as in HSE06. That is also its band gap.", "The transition across r²SCAN's least direct gap, at the zone-boundary point k = (0, 0, 1), is forbidden or nearly so: its Kane energy 2|p|²/m is under 0.01 eV. The first transition at that point whose mean Kane energy is 1 eV or more lies 3.01 eV higher.", "Direct absorption that is under 1 per μm, but can still matter in a thick piece, begins at the least direct gap of 2.02 eV.", "Some polarisation reaches 1 per μm at 3.61 eV, but from 3.63 to 4.60 eV none does, and only at 4.61 eV do they all. By axis, it is first reached at 3.61 eV across c and 4.61 eV along c. In between, the strongest absorption falls back to 0.04 per μm, at 3.99 eV.", "Up to 9 eV, the mean ε₂, smoothed by 0.1 eV, has peaks of 5.2 at 5.1 eV, 3.4 at 5.6 eV, 2.3 at 7.7 eV and 5.3 at 8.5 eV.", "Light of 589 nm lies above the direct gap, so the index there is the real part of a complex one, which we haven't tested and which can change fast with the wavelength. The mean index rises by 0.0182 from 656 to 486 nm, for an Abbe number of 41.8, which doesn't count, since the crystal absorbs at or near those wavelengths.", "Sunlight (AM1.5G) offers 14.2 mA/cm² above the band gap of 2.02 eV, of which a film 500 nm thick on a mirror, with no reflection at its front, absorbs 1.8. With only the radiative loss of a perfect absorber with that gap, a film's efficiency would be 2.8%. That is as uncertain as the absorption near the edge.", "The shift exceeds the gap that it corrects, so the strength of the absorption near the edge is uncertain. Where that absorption is strong, the index is uncertain too, even at long wavelengths. In a magnet one shift for all transitions is crude, and those within an ion's own shell, which colour many such crystals, are missing.", "A weaker band lies below the main absorption, and the onset at 1 per μm may be either's.", "The remaining notes are on the crystal's structure and ground state.", "The magnetic order is undecided, since the lowest states are too close to rank with confidence.", "The gap depends on the order: in r²SCAN and on the same k-points, another state, with opposed spins and no net moment, has a gap that is 0.09 eV wider.", "Without a U, the gap in r²SCAN of a compound with moments on an open d shell can be several times too narrow.", "The ground state leaves out spin–orbit coupling, which is strong on Rh, and can change or remove the moments, and with them the order and any gap."]}, "run_times": {"this_property": ["HSE06 single point with band energies (9 atoms, 45 k-points, bands at 4 k-points, spin-polarised): 23 s on 16 vCPUs (Intel Xeon).", "r²SCAN single point with independent-particle optics (9 atoms, 192 k-points, 48-point k-mesh for the optics, 84 bands, k·p interpolation between the k-points, spin-polarised): 75 s on 4 vCPUs (Intel Xeon).", "r²SCAN single point with independent-particle optics (9 atoms, 192 k-points, 1 k-point for the optics, 17 empty bands, spin-polarised): 48 s on 4 vCPUs (Intel Xeon).", "Together these used 14 vCPU-minutes."]}}